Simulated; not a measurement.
{"formula": "Nb2Ru5SnB2", "space_group": "P4/mbm", "property": "optical response and colour of a metal", "method": {"name": "r²SCAN", "program": "dft", "known_error": "In our tests on 21 metals, its reflectance near 633 nm missed the measured one by 4 percentage points in the median, but by 19 to 28 in copper, TiN and AuAl₂, and in an earlier test by 38 in VN."}, "notes": ["The spectrum is that of independent particles, without local fields or spin–orbit coupling. The free electrons' damping isn't calculated, but taken as 0.1 eV. The transitions between bands are smeared by 0.1 eV, and their lifetimes, which would smooth peaks and dips, are left out.", "A reflectance is a flat surface's at normal incidence, and the colour is that of its mirror reflection in daylight. They and ε are means over polarisations. The film is free-standing and has that mean ε, and the sunlight is AM1.5G. The sphere is far smaller than the wavelength, and a value for a range is a mean over photon energy.", "The lowest plasmon is taken as the first energy at which ε₁ rises through zero with an ε₂ under 2, or under 5 if that zero is sharp. The strongest peak of energy loss can lie far higher. Over 8 eV ε₁ often grazes zero, so the plasmon can be many eV wide, and another zero could have counted. Its energy hasn't been tested against measurement."], "caution": "Some of these results are doubtful; see the notes after them.", "values": {"unscreened_plasma_energy_of_free_electrons_eV": 3.11, "least_unscreened_plasma_energy_over_polarisations_eV": 1.42, "polarisation_of_plasmon_and_onset": "along c", "lowest_plasmon_eV": 23.67, "interband_onset_eV": null, "reflectance_percent": {"450 nm": 53, "550 nm": 56, "633 nm": 55, "650 nm": 55}, "permittivity_at_633_nm": {"ε1": 18, "ε2": 30}, "interband_ε2": {"0.5 eV": 34, "0.75 eV": 7.2, "1 eV": 12, "1.25 eV": 22, "1.5 eV": 27, "2 eV": 29, "3 eV": 26, "5 eV": 13}, "colour_CIELAB": {"L*": 79, "a*": -1, "b*": 2, "C*": 2}, "sunlight_absorbed_by_an_opaque_piece_percent": 46, "daylight_through_a_10_nm_film_percent": 14, "width_of_hyperbolic_range_eV": 0.0, "absorption_of_a_small_sphere_in_water_um2_per_um3": {"400 to 700 nm": 7.8, "700 to 1350 nm": 2.5}, "mean_interband_ε2_from_800_to_2500_nm": 18}, "structure": {"cell": {"a": 9.43, "c": 3.008}, "sites": [["Nb", "4g", 0.1765, 0.6765, 0], ["Ru", "2c", 0, 0.5, 0.5], ["Ru", "8j", 0.0707, 0.2216, 0.5], ["Sn", "2a", 0, 0, 0], ["B", "4g", 0.3783, 0.8783, 0]], "relaxed_in": "r²SCAN", "starting_structure": "a calculated one from the Alexandria database"}, "ground_state": {"method": "r²SCAN", "program": "dft", "energy_above_hull_meV_per_atom": 0, "magnetic_order": "none"}, "notes_on_the_results": {"notes": ["The free electrons' plasma energy is 3.11 eV (1.4 across c and 5.0 along c). The plasmon is given for light polarised along c, where the crystal conducts best. That polarisation's ε₁ first rises through zero at 0.79 eV, but with an ε₂ of 8.8 that is too damped to count as a plasmon. The lowest zero that is sharp, or has little loss, is the plasmon at 23.67 eV.", "Up to 8 eV, the mean ε₂ of the transitions between bands has a local peak of 30 at 2.2 eV. For light polarised along c, the ε₂ of the transitions between bands is already over 1 at 0.3 eV, the lowest energy that is looked at, so no onset is given. A clear window, in which it stays under 1 just above the plasmon, is looked for only where the plasmon lies under 5 eV.", "At 633 nm, depending on the polarisation, it reflects 57% across c and 51% along c, a contrast of 6 points.", "Between 0.5 and 5 eV, a small sphere of it in water absorbs with its most prominent peak at 0.75 eV, where its cross-section for each volume is 4.6 μm² per μm³ and ε is −5.3 + 8.5i for the polarisation that absorbs most. By 5 eV that cross-section has risen further, to 41. The sphere's plasmon needs ε₁ near −3.5 and a small ε₂.", "From 3.41 eV to 3.84 eV, ε₁ is negative for one polarisation and positive for another, and that is the widest of several such stretches. But to count as hyperbolic it has to be larger in size than ε₂ in both, and no such range is 0.05 eV wide. Within that stretch it comes nearest at 3.72 eV, where ε is −2.6 + 19i across c and 2.6 + 23i along c.", "Its free electrons move almost only along one direction. Such a metal often opens a gap by a Peierls distortion, which needs a larger cell or less symmetry than the relaxation allows."]}, "run_times": {"this_property": ["r²SCAN single point with independent-particle optics (20 atoms, 224 k-points, 112-point k-mesh for the optics, 284 bands, k·p interpolation between the k-points): 2.7 min on 4 vCPUs (AMD EPYC)."]}}